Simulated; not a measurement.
{"film": "amorphous In–Ga–Zn oxide (In:Ga:Zn = 1:4:1)", "defect": "two H in an oxygen vacancy", "method": "Plane-wave PAW DFT in VASP 6.6.1, with the potentials In_d, Ga_d_GW, Zn, O and H, at 450 eV, in a periodic amorphous cell of about 72 metal atoms, made self-consistent at the one k-point (¼, ¼, ¼). Each run begins with a rough one in PBEsol, which in a charged cell gives a BRMIX warning, as it starts from neutral atoms. Every run is a single point at a structure that r²SCAN relaxed in our DFT code, in a cell that a learned potential had quenched. A defect's structure is a minimum from a search about one site. It needn't be the lowest there, nor its charge the stable one. The cell has one defect for about 100 O, and a uniform background cancels any charge. Its O are matched to the perfect film's by the least movement, which also names any vacant site, and a distance from the defect is from the nearest of that site and its H. r²SCAN and LAK are meta-GGAs, and HSE06 is a screened hybrid. A hyperfine coupling, as ESR or ENDOR sees it, is between the cell's one unpaired electron and a nucleus, with the atoms at rest, scalar relativity and no spin–orbit coupling. It has an isotropic (Fermi contact) part and a dipolar one, and its principal values include both. The core's polarisation is included for O, and left out for the metals. The nuclear g-factors are 5.586 for ¹H, −0.758 for ¹⁷O, 1.231 for ¹¹⁵In, 1.344 for ⁶⁹Ga and 0.350 for ⁶⁷Zn, from PySCF's table. An atom's spin is that within its own sphere, so the atoms' spins add up to less than one, and H's small sphere holds only about 37% of a neutral H atom's. The spread is the share of the atoms over which the spin lies, by the participation ratio of their spins' sizes. The pattern's standard deviation is that in field of all the ESR lines together, resolved splittings included, from the couplings of all the cell's In, Ga and H, taken as those isotopes, over all directions, at a g of 2 and in a much greater field. It isn't one line's width, and where one nucleus gives most of it, ESR may see separate lines. In, Ga and Zn count as bonded to O within 2.65, 2.35 and 2.5 Å, and to H within 2.45, 2.2 and 2.25, and H to O within 1.3.", "film's_making": "The film is modelled by 8 cubic, periodic and stoichiometric cells of 174 atoms, with no surface and no hydrogen of their own. A learned potential cooled each from a melt, at 10 K/ps from 1,900 to 700 K, at no pressure. r²SCAN relaxed the cells to zero pressure, though a cube keeps a shear stress of about 1 GPa, and aged them: it put a vacancy (neutral, and +2) or a proton at each O, or a hydride beside each metal atom, relaxed, undid that and relaxed again, and kept any form that was over 0.04 eV lower with no O–O or metal–metal bond. A wider search can still find lower ones. A sputtered or ALD film isn't made so, and its structure may differ.", "known_errors": "Such a form is almost never the stable one, and many sites have none. Of about 2,100, 99% lay over the mean of the two neighbouring charges in HSE06, and a neutral H atom by 1.7 to 3.2 eV. In eight small radicals in r²SCAN, each element's largest principal values were on average within 3% of those of PySCF with all electrons. In another, whose spin lies in a p orbital of O, r²SCAN's isotropic part there was 50% too large, and HSE06's 4%. At a Zn with spin in its d shell, the core's term that is left out can exceed the isotropic coupling. In six defects' cells in r²SCAN, four k-points moved the largest isotropic coupling by at most 3%, though in three the gap closed, so a larger cell, which wasn't tried, might not hold the electron so. LAK's and HSE06's values are at r²SCAN's structure, and would differ at their own. No second code has repeated a film.", "lab_check": "Against the largest principal values at ten nuclei, of interstitial Zn in ZnSe, H in CaF₂, muonium in MgO and the radicals ZnH, GaO and InO, HSE06's median miss was 5%, with eight within 30%, which passes our bars of 15% and three quarters. r²SCAN's was 5%, and LAK's 6%. But the only Ga and In among them, in GaO and InO, were 46 and 68% too small in HSE06, 30 and 44% in r²SCAN, and 10 and 12% in LAK. We found no measured coupling of a vacancy, or in a film.", "series": "Hyperfine couplings: pairs of H in oxygen vacancies in amorphous In–Ga–Zn oxide (In:Ga:Zn = 1:4:1)", "cell": {"name": "cell 1, site 158", "atoms_with_no_defect": "In12 Ga48 Zn12 O102", "side_Å": 12.91, "film's_density_g/cm³": 5.53}, "charge": "+1", "hydrogen_is": "H₂", "metals_about_the_vacant_site_in_the_perfect_film": "InGa2", "atoms_within_4_Å_of_the_defect_or_described_below,_by_their_numbers_in_this_cell,_xyz_in_Å": "the vacant site: -0.75 0.45 0.24; H 173: 0.00 0.00 0.00; H 174: -0.83 0.24 -0.28; Ga 55: -2.61 0.10 -0.71; Ga 25: 1.77 0.45 -0.42; O 115: -2.78 -0.55 1.31; In 1: -1.41 0.29 2.67; O 141: 1.08 0.80 -2.16; O 172: 0.00 -2.26 -1.56; O 146: 2.44 0.15 1.28; O 82: -1.27 3.19 0.48; O 85: 1.59 2.30 0.08; O 145: 0.20 1.60 2.65; Ga 45: 0.35 2.91 1.34; O 110: -2.91 -1.68 -1.15; Ga 16: 0.83 -1.01 -2.68; O 113: -2.83 0.95 -2.42; Ga 51: 1.66 -1.20 2.22; O 162: 2.43 -1.26 -1.28; O 83: -0.05 -1.26 2.93; O 132: -3.79 1.44 -0.02; O 159: -0.93 -0.84 -3.45; Ga 53: -3.00 2.82 0.98; O 96: 1.76 -2.68 1.17; O 134: -2.87 1.87 2.61; Ga 13: 1.50 -3.11 -0.76; Ga 49: -1.80 -2.32 -2.56; Ga 19: -1.82 0.69 -3.91; Ga 36: -4.50 0.41 1.59; In 3: -4.31 2.39 -2.43; In 7: -3.71 -2.41 0.75", "electrons": "one more than O²⁻, OH⁻, H⁻ and H₂ need", "energy_over_the_mean_of_the_two_neighbouring_charges'_forms_in_HSE06_in_dft,_which_is_positive_if_this_form_is_never_the_stable_one_eV": 1.54, "spin's_spread": {"r²SCAN": 0.043, "LAK": 0.044, "HSE06": 0.04}, "atom_with_the_most_spin_in_its_sphere": {"r²SCAN": "Ga 55", "LAK": "Ga 55", "HSE06": "Ga 55"}, "nuclei,_which_are_any_H_and_the_atoms_with_the_most_spin_or_contact_density": [{"nucleus": "¹H of atom 173", "neighbours_(and_how_many_O_each_metal_has)": "Ga at 1.87 Å (4 O); nearest O at 2.55 and 2.75 Å; H at 0.908 Å", "spin_in_s,_p_and_d": {"r²SCAN": "0.067 0.005 0.000", "LAK": "0.069 0.005 0.000", "HSE06": "0.069 0.005 0.000"}, "isotropic_coupling_MHz": {"r²SCAN": 270, "LAK": 270, "HSE06": 270}, "principal_values_MHz": {"r²SCAN": [258, 259, 292], "LAK": [257, 258, 293], "HSE06": [258, 260, 292]}}, {"nucleus": "¹H of atom 174", "neighbours_(and_how_many_O_each_metal_has)": "Ga at 1.83 Å (4 O); nearest O at 2.64 and 2.74 Å; H at 0.908 Å", "spin_in_s,_p_and_d": {"r²SCAN": "0.031 0.010 0.000", "LAK": "0.031 0.010 0.000", "HSE06": "0.032 0.010 0.000"}, "isotropic_coupling_MHz": {"r²SCAN": 122, "LAK": 118, "HSE06": 120}, "principal_values_MHz": {"r²SCAN": [101, 103, 162], "LAK": [97, 98, 160], "HSE06": [99, 100, 160]}}, {"nucleus": "⁶⁹Ga of atom 55", "neighbours": "O at 1.86, 1.91, 1.92 and 2.13 Å; H at 1.83 Å; nearest metal Ga at 3.00 Å", "from_the_defect_Å": 1.83, "in_the_perfect_film": "O at 1.87, 1.87, 1.95, 1.95 and 2.15 Å; nearest metal Ga at 3.06 Å", "moved_from_there_Å": 0.24, "spin_in_s,_p_and_d": {"r²SCAN": "0.075 0.092 0.014", "LAK": "0.077 0.092 0.013", "HSE06": "0.076 0.094 0.015"}, "isotropic_coupling_MHz": {"r²SCAN": 1443, "LAK": 1455, "HSE06": 1434}, "principal_values_MHz": {"r²SCAN": [1381, 1383, 1566], "LAK": [1390, 1392, 1585], "HSE06": [1371, 1373, 1559]}}, {"nucleus": "⁶⁹Ga of atom 25", "neighbours": "O at 1.85, 1.91, 1.92 and 2.03 Å; H at 1.87 Å; nearest metal Ga at 2.86 Å", "from_the_defect_Å": 1.87, "in_the_perfect_film": "O at 1.83, 1.84, 1.85 and 1.87 Å; nearest metal Ga at 3.00 Å", "moved_from_there_Å": 0.88, "spin_in_s,_p_and_d": {"r²SCAN": "0.032 0.055 0.017", "LAK": "0.030 0.055 0.017", "HSE06": "0.031 0.057 0.018"}, "isotropic_coupling_MHz": {"r²SCAN": 601, "LAK": 549, "HSE06": 573}, "principal_values_MHz": {"r²SCAN": [559, 563, 681], "LAK": [505, 509, 633], "HSE06": [531, 535, 654]}}, {"nucleus": "¹⁷O of atom 146", "neighbours_(and_how_many_O_each_metal_has)": "Ga at 1.82 Å (4 O), Ga at 1.85 Å (4 O), Zn at 1.90 Å (3 O)", "from_the_defect_Å": 2.76, "in_the_perfect_film": "Ga at 1.82 Å (4 O), Ga at 1.84 Å (4 O), Zn at 1.94 Å (4 O)", "moved_from_there_Å": 0.37, "spin_in_s,_p_and_d": {"r²SCAN": "0.003 0.045 0.000", "LAK": "0.003 0.046 0.000", "HSE06": "0.003 0.042 0.000"}, "isotropic_coupling_MHz": {"r²SCAN": -30.1, "LAK": -30.7, "HSE06": -27.4}, "principal_values_MHz": {"r²SCAN": [-20.7, -20.9, -48.7], "LAK": [-21.7, -22.0, -48.6], "HSE06": [-18.5, -18.8, -45.0]}}, {"nucleus": "¹⁷O of atom 115", "neighbours_(and_how_many_O_each_metal_has)": "Ga at 1.98 Å (5 O), In at 2.10 Å (5 O), Ga at 2.13 Å (4 O), In at 2.15 Å (6 O)", "from_the_defect_Å": 2.5, "in_the_perfect_film": "Ga at 1.92 Å (5 O), In at 2.10 Å (6 O), In at 2.12 Å (6 O), Ga at 2.15 Å (5 O)", "moved_from_there_Å": 0.13, "spin_in_s,_p_and_d": {"r²SCAN": "0.003 0.030 0.000", "LAK": "0.003 0.032 0.000", "HSE06": "0.003 0.029 0.000"}, "isotropic_coupling_MHz": {"r²SCAN": -29.8, "LAK": -30.8, "HSE06": -29.1}, "principal_values_MHz": {"r²SCAN": [-23.4, -23.5, -42.5], "LAK": [-24.5, -24.6, -43.2], "HSE06": [-23.0, -23.1, -41.3]}}, {"nucleus": "¹¹⁵In of atom 3", "neighbours": "O at 2.00, 2.06, 2.07, 2.19 and 2.64 Å; nearest metal Ga at 3.27 Å", "from_the_defect_Å": 4.62, "in_the_perfect_film": "O at 2.02, 2.06, 2.08, 2.20 and 2.56 Å; nearest metal Ga at 3.33 Å", "moved_from_there_Å": 0.16, "spin_in_s,_p_and_d": {"r²SCAN": "0.003 0.001 0.000", "LAK": "0.003 0.001 0.000", "HSE06": "0.003 0.001 0.000"}, "isotropic_coupling_MHz": {"r²SCAN": 99, "LAK": 76, "HSE06": 75}, "principal_values_MHz": {"r²SCAN": [97, 97, 102], "LAK": [74, 75, 79], "HSE06": [73, 73, 78]}}, {"nucleus": "¹¹⁵In of atom 7", "neighbours": "O at 2.14, 2.15, 2.17, 2.19, 2.22 and 2.39 Å; nearest metal Ga at 3.04 Å", "from_the_defect_Å": 4.05, "in_the_perfect_film": "O at 2.10, 2.14, 2.16, 2.18, 2.22 and 2.50 Å; nearest metal Ga at 3.03 Å", "moved_from_there_Å": 0.09, "spin_in_s,_p_and_d": {"r²SCAN": "0.002 0.000 0.000", "LAK": "0.002 -0.001 0.000", "HSE06": "0.002 0.000 0.000"}, "isotropic_coupling_MHz": {"r²SCAN": 59.4, "LAK": 42.5, "HSE06": 48.1}, "principal_values_MHz": {"r²SCAN": [58.9, 59.4, 59.8], "LAK": [42.0, 42.7, 42.9], "HSE06": [47.6, 48.0, 48.6]}}], "ESR_pattern's_standard_deviation_mT": {"whole": {"r²SCAN": 64.0, "LAK": 63.2, "HSE06": 62.8}, "without_the_nucleus_that_adds_most": {"r²SCAN": 27.6, "LAK": 24.5, "HSE06": 25.4}}, "run_times": ["r²SCAN single point with spin, and hyperfine couplings, in VASP (175 atoms): 1,392 s on 16 vCPUs (AMD EPYC).", "LAK single point with spin, and hyperfine couplings, in VASP (175 atoms): 2,179 s on 16 vCPUs (AMD EPYC).", "HSE06 single point with spin, and hyperfine couplings, in VASP (175 atoms): 3,407 s on 32 vCPUs (Intel Xeon)."]}